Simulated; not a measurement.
{"formula": "CsMgF3", "space_group": "Pm-3m", "property": "Seebeck coefficient against doping and temperature", "of": {"carriers": "electrons"}, "method": {"name": "Boltzmann equation at a constant relaxation time, on HSE06's bands with spin–orbit coupling, as our own script fitted them to its levels and r²SCAN's", "program": "The DFT code and BoltzTraP2 26.3.1", "known_error": "In our only tests with gaps over 1 eV in r²SCAN, on three oxides and TiCoSb, whose gaps reach 2.2 eV, it fell short of all 14 measured coefficients, typically by a third."}, "notes": ["BoltzTraP2 interpolated the bands from 84 k-points that symmetry leaves distinct, and misses further points near the edges by about 1 meV.", "Each mass is that of one parabolic band with as many electrons and the same conductivity or Seebeck coefficient.", "While one sign of carrier conducts, the coefficient depends on how the relaxation time changes with energy, and not on its length. The second set of values has scattering in proportion to the density of states, which in doped crystals missed measurements by more, nearly always falling short, and sometimes had the wrong sign.", "The highest power factor is sought among the dopings of 10¹⁷ to 10²¹ per cm³ that give the coefficient the carriers' own sign, and leave the Fermi level within 0.5 eV of the gap.", "Doping only moves the Fermi level in the static crystal's bands, which is crude at 10²¹ per cm³. Phonon drag and polarons are left out, and whether the crystal can be so doped or so heated isn't calculated.", "The remaining notes are on the crystal's structure and ground state.", "A real form can lie above another if it is made at high pressure or temperature. DFT can also misrank two forms, as r²SCAN puts rutile above anatase, and hcp Co above bcc.", "The gap of a halide in r²SCAN is typically 25 to 35% too narrow, by our tests."], "caution": "Some of these results are doubtful; see the notes after them.", "structure": {"cell": {"a": 4.193}, "sites": [["Cs", "1a", 0, 0, 0], ["Mg", "1b", 0.5, 0.5, 0.5], ["F", "3c", 0, 0.5, 0.5]], "relaxed_in": "r²SCAN", "starting_structure": "a calculated one from the Materials Project"}, "values": {"net_doping_per_cm3": [1e+18, 1e+19, 1e+20, 1e+21], "seebeck_coefficient_microvolt_per_K": {"300 K": [-387, -198, -61, null], "600 K": [-477, -282, -112, null], "900 K": [-530, -334, -153, null]}, "seebeck_coefficient_with_scattering_by_density_of_states_microvolt_per_K": {"300 K": [-338, -156, -39, null], "600 K": [-429, -236, -78, null], "900 K": [-482, -286, -112, null]}, "conductivity_over_relaxation_time_1e18_per_ohm_m_s": {"300 K": [0.064, 0.63, 6.1, null], "600 K": [0.062, 0.62, 6.0, null], "900 K": [0.061, 0.6, 5.9, null]}, "fermi_level_above_the_conduction_band_bottom_eV": {"300 K": [-0.05, 0.02, 0.17, null], "600 K": [-0.16, -0.03, 0.16, null], "900 K": [-0.28, -0.1, 0.14, null]}, "conductivity_mass_in_electron_masses": {"300 K": [0.44, 0.45, 0.46, null], "600 K": [0.45, 0.46, 0.47, null], "900 K": [0.46, 0.47, 0.48, null]}, "seebeck_mass_in_electron_masses": {"300 K": [0.44, 0.44, 0.44, null], "600 K": [0.44, 0.44, 0.45, null], "900 K": [0.44, 0.45, 0.45, null]}, "highest_power_factor_over_relaxation_time_1e10_W_per_m_K2_s": {"300 K": 2.8, "600 K": 7.7, "900 K": 14}, "doping_at_that_power_factor_per_cm3": {"300 K": 3e+19, "600 K": 7e+19, "900 K": 1e+20}, "seebeck_coefficient_at_that_power_factor_microvolt_per_K": {"300 K": -130, "600 K": -131, "900 K": -135}, "gap_of_these_bands_eV": 8.9}, "ground_state": {"method": "r²SCAN", "program": "dft", "energy_above_hull_meV_per_atom": 48, "magnetic_order": "none"}, "notes_on_the_results": {"notes": ["The bands are r²SCAN's, corrected by a fit to HSE06's own levels at 58 k-points. Near the edges the fit misses a point that is left out of it by about 1 meV, on average.", "The bands have a gap of 8.90 eV, against a gap of 7.85 eV in r²SCAN with spin–orbit coupling.", "Within 0.3 eV of their bottom, the conduction bands have minima at Γ (one valley).", "A null Seebeck coefficient at one doping is where the Fermi level would lie over 0.5 eV beyond the gap, which wasn't calculated.", "The remaining notes are on the crystal's structure and ground state.", "Another structure of this formula, one from Alexandria in space group R-3m, lies 47 meV per atom below the crystal."]}, "run_times": {"this_property": ["r²SCAN+SOC single point with band energies, 6 runs (5 atoms, 128 k-points): from 6 s (bands at 11 k-points) to 18 s (bands at 71 k-points) on 4 vCPUs (Intel Xeon), summing to 55 s.", "Gaussian-process model of a hybrid's correction to the bands, 3 runs: 1 s each on 4 vCPUs (AMD EPYC), summing to 3 s.", "HSE06+SOC single point with band energies, 2 runs (5 atoms, 5×5×5 k-mesh, light settings): 20 s (bands at 28 k-points) and 21 s (bands at 20 k-points) on 16 vCPUs (AMD EPYC).", "BoltzTraP2, band interpolation and Boltzmann transport (5 atoms, 7 bands, 84 irreducible k-points): 7 s on 4 vCPUs (AMD EPYC).", "BoltzTraP2, band interpolation and search for valleys (5 atoms, 7 bands, 84 irreducible k-points): 3 s on 4 vCPUs (AMD EPYC).", "Together these used 15 vCPU-minutes."]}}